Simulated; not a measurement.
{"formula": "BaCaPt2Zn2", "space_group": "P-3m1", "property": "plasma frequency and Fermi velocity", "method": {"name": "r²SCAN", "program": "The DFT code and BoltzTraP2 26.3.1", "known_error": "In our tests on 28 metals, its plasma frequencies missed the measured ones by 13% in the median and were mostly too high, most of all in the magnets Fe and FeSn, at 1.7 and 2.6 times the measured."}, "notes": ["BoltzTraP2 interpolated the bands from 1258 irreducible k-points. The sums over the Fermi surface are at 300 K, without spin–orbit coupling. The plasma frequency is Drude's, unscreened. All electrons are taken to have one mean free path λ, which isn't calculated. Correlations that make electrons heavier are left out."], "structure": {"cell": {"a": 4.409, "c": 8.237}, "sites": [["Ba", "1a", 0, 0, 0], ["Ca", "1b", 0, 0, 0.5], ["Pt", "2d", "1/3", "2/3", 0.2837], ["Zn", "2d", "1/3", "2/3", 0.7074]], "relaxed_in": "r²SCAN", "starting_structure": "a calculated one from the Alexandria database"}, "values": {"plasma_frequency_eV": 4.27, "rms_fermi_velocity_1e5_m_per_s": 7.26, "resistivity_times_mean_free_path_1e-16_ohm_m2": 20.6, "lowest_plasma_frequency_eV": 2.12, "highest_plasma_frequency_eV": 5.01, "resistivity_times_mean_free_path_along_best_axis_1e-16_ohm_m2": 15.5, "resistivity_times_mean_free_path_along_worst_axis_1e-16_ohm_m2": 60.0}, "ground_state": {"method": "r²SCAN", "program": "dft", "energy_above_hull_meV_per_atom": 22, "magnetic_order": "none"}, "notes_on_the_results": {"notes": ["The plasma frequency is 5.01 eV in the ab plane and 2.12 along c, with a root mean square of 4.27. On their own k-mesh, these sums have 0.31 states per eV and atom at the Fermi level.", "The resistivity times λ is 15.5 × 10⁻¹⁶ Ω m² in the ab plane and 60.0 along c, with a harmonic mean of 20.6."]}, "run_times": {"this_property": ["r²SCAN single point with band energies, 2 runs (6 atoms, 375 k-points): 16 s (bands at 76 k-points) and 18 s (bands at 192 k-points) on 4 vCPUs (AMD EPYC).", "r²SCAN single point with band energies, 5 runs (6 atoms, 375 k-points): from 9 s (bands at 320 k-points) to 17 s (bands at 1,258 k-points) on 16 vCPUs (AMD EPYC), summing to 60 s.", "BoltzTraP2, band interpolation and Boltzmann transport, 4 runs (6 atoms, 4 bands): from 6 s (76 irreducible k-points) to 12 s (1,258 irreducible k-points) on 4 vCPUs (AMD EPYC), summing to 34 s.", "Together these used 21 vCPU-minutes."]}}